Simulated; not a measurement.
{"formula": "KEuMo2O8", "space_group": "P-1", "property": "refractive index and optical absorption", "method": {"name": "r²SCAN by independent particles, moved to HSE06's gap, without excitons, local fields, phonons or spin–orbit coupling", "program": "dft", "known_error": "We have no test on magnets, and in our tests on 54 other crystals with direct gaps over 1.2 eV, it missed the refractive index measured below the gap by 3% on average."}, "notes": ["Spin–orbit coupling, which is left out, splits a partly filled f shell, and may change the gap and this spectrum markedly.", "The onsets share the error of HSE06's gap. We have no test on trivalent europium, whose empty 4f level may set the gap, and in our tests on three chalcogenides of divalent europium, whose gaps start from 4f levels, HSE06 was 1 to 1.5 eV narrower than the measured gap.", "The remaining notes are on the crystal's structure and ground state.", "r²SCAN puts Eu's filled 4f levels too high, which narrows the gap of a compound of divalent Eu or closes it, and its volume can be 5% too small. It also binds trivalent Eu too weakly, by about 0.6 eV for each Eu atom beyond its usual error, in our test against measurement.", "Beside the open 4f shell of trivalent Ce, Eu or Yb, the gap in r²SCAN usually opens at the 4f levels, and was 4 to 8 times too narrow in our tests on five oxides.", "r²SCAN can choose the wrong magnetic order, or give one to a crystal that really has none."], "caution": "Some of these results are doubtful; see the notes after them.", "structure": {"cell": {"a": 5.313, "b": 6.917, "c": 10.684, "alpha": 75.92, "beta": 76.66, "gamma": 67.43}, "sites": [["K", "2i", 0.1175, 0.1941, 0.0555], ["Eu", "2i", 0.1217, 0.6858, 0.5629], ["Mo", "2i", 0.3641, 0.5619, 0.2156], ["Mo", "2i", 0.3862, 0.0699, 0.671], ["O", "2i", 0.1163, 0.5626, 0.3702], ["O", "2i", 0.1697, 0.0885, 0.8177], ["O", "2i", 0.2076, 0.014, 0.5657], ["O", "2i", 0.2501, 0.5025, 0.096], ["O", "2i", 0.303, 0.1432, 0.3039], ["O", "2i", 0.3052, 0.6295, 0.7528], ["O", "2i", 0.4108, 0.8039, 0.1542], ["O", "2i", 0.4584, 0.3125, 0.5887]], "relaxed_in": "r²SCAN", "starting_structure": "a calculated one from the Materials Project"}, "values": {"refractive_index_at_long_wavelengths": 1.96, "electronic_permittivity": 3.84, "refractive_index_at_589_nm": 2.01, "refractive_index_at_589_nm_by_polarisation": {"at 45° from c": 1.99, "at 37° from b": 2.02, "at 29° from a": 2.02}, "birefringence_at_long_wavelengths": 0.031, "birefringence_at_589_nm": 0.031, "abbe_number": 19, "onset_of_direct_absorption_at_1_per_μm_eV": 2.96, "onset_above_band_gap_eV": 0.0, "onset_of_direct_absorption_at_10_per_μm_eV": 3.29, "direct_absorption_at_589_nm_per_μm": 0, "efficiency_of_an_ideal_solar_cell_0.5_μm_thick_by_direct_absorption_percent": 5.0}, "ground_state": {"method": "r²SCAN", "program": "dft", "energy_above_hull_meV_per_atom": 0, "magnetic_order": "ferromagnetic", "kind_of_order_is_decided_in_this_method": false}, "notes_on_the_results": {"notes": ["Every transition is moved up by 2.47 eV, which makes the least direct gap 2.96 eV, as in HSE06. That is also its band gap.", "The transition across r²SCAN's least direct gap, at Γ, is forbidden or nearly so: its Kane energy 2|p|²/m is under 0.01 eV. No transition at that point up to 3.0 eV higher has a mean Kane energy of 1 eV.", "The polarisations' onsets lie close together: their spread, from where one reaches 1 per μm to where all do, is 0.05 eV.", "Up to 10 eV, the mean ε₂, smoothed, has peaks of 1.0 at 3.3 eV and 6.2 at 7.5 eV.", "Sunlight (AM1.5G) offers 2.1 mA/cm² above the band gap of 2.96 eV, of which a film 500 nm thick on a mirror, with no reflection at its front, absorbs 2.0. With only the radiative loss of a perfect absorber with that gap, a film's efficiency would be 5.0%. That is as uncertain as the absorption near the edge.", "The shift exceeds the gap that it corrects, so the strength of the absorption near the edge is uncertain. Where that absorption is strong, the index is uncertain too, even at long wavelengths. In a magnet one shift for all transitions is crude, and those within an ion's own shell, which colour many such crystals, are missing. r²SCAN misplaces the f levels of Eu, so the transitions from or to them are unreliable.", "The remaining notes are on the crystal's structure and ground state.", "Its Eu has a moment of about 6 μB, which marks it as trivalent, or nearly so. The real trivalent ion has no moment in its ground state, since its orbital moment, which is left out here, cancels its spin. r²SCAN also puts its one empty majority-spin 4f level at or just above the Fermi level, which closes any real gap or makes it far too narrow.", "The magnetic order is undecided, since the lowest states are too close to rank with confidence."]}, "run_times": {"this_property": ["HSE06 single point with band energies (24 atoms, 24 k-points, bands at 6 k-points, spin-polarised): 2.0 min on 16 vCPUs (AMD EPYC).", "r²SCAN single point with independent-particle optics, 2 runs (24 atoms, 140 k-points, spin-polarised): 3.0 min (1 k-point for the optics, 72 empty bands) and 16 min (118 empty bands) on 16 vCPUs (AMD EPYC).", "Together these used 5.7 vCPU-hours."]}}